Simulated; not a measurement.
{"formula": "LaCuAlGe2", "space_group": "I-4m2", "property": "Bader charges", "method": {"name": "r²SCAN, with Bader's analysis of the density", "program": "our DFT code", "known_error": "In our tests on over 100 crystals, our DFT code's and VASP's mean charges of an element differed by 0.01 e in the median, and by about 0.3 e at most, in perchlorates, where our DFT code's match a calculation with all the electrons."}, "notes": ["A Bader charge is not an oxidation state: in a salt it's usually smaller, and in an alloy it also counts how the atoms share the space.", "Our own script averages the atoms' charges, and gives any maximum of the density on a bond between two like atoms of a non-metal or metalloid to those atoms.", "Electrons between the atoms, as in an electride, count as an atom's unless the density has a maximum there."], "values": {"mean_charges_e": {"La": 1.45, "Cu": -0.2, "Al": 1.64, "Ge": -1.44}, "mean_basin_volumes_Å3": {"La": 22.4, "Cu": 15.5, "Al": 8.9, "Ge": 24.9}}, "structure": {"cell": {"a": 4.123, "c": 11.381}, "sites": [["La", "2a", 0, 0, 0], ["Cu", "2c", 0, 0.5, 0.25], ["Al", "2d", 0, 0.5, 0.75], ["Ge", "4e", 0, 0, 0.3802]], "relaxed_in": "r²SCAN", "starting_structure": "a calculated one from the Alexandria database"}, "ground_state": {"method": "r²SCAN", "program": "our DFT code", "energy_above_hull_meV_per_atom": 54, "magnetic_order": "none"}, "run_times": {"this_property": ["Our DFT code, r²SCAN single point with Bader charges (5 atoms, 864 k-points): 21 s on 4 vCPUs (AMD EPYC)."]}}